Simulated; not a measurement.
{"formula": "RuAl2", "space_group": "Fddd", "property": "relaxed structure and formation energy", "method": {"name": "r²SCAN", "program": "dft", "known_error": "On alloys and other crystals with few anions or none in our tests, it missed measured formation enthalpies by 0.05 eV per atom and volumes by 1.5% on average."}, "notes": ["A learned potential took the relaxation's first steps, and DFT finished it. No distortion of lower symmetry was looked for, except any that an order of spins or orbitals brings, so the crystal may be unstable against one.", "The hull is built from a list of measured and predicted phases of these elements, in the same method. Most of those were relaxed by a learned potential and then loosely by DFT, which in a few left the potential's cell as it was.", "In our tests the cohesive energies of 22 transition metals missed by 0.4 eV per atom on average, and a compound carries its elements' errors in proportion.", "The formation energy is relative to hcp Ru and fcc Al.", "In an intermetallic compound, boride, carbide or silicide of a transition metal, the gap in r²SCAN can be too wide as well as too narrow."], "caution": "Some of these results are doubtful; see the notes after them.", "structure": {"origin_choice": 2, "cell": {"a": 4.706, "b": 7.979, "c": 8.783}, "sites": [["Ru", "8a", 0.125, 0.125, 0.125], ["Al", "16f", 0.125, 0.454, 0.125]], "relaxed_in": "r²SCAN", "before_relaxation": {"source": "a calculated one from the Materials Project", "space_group": "Fddd", "origin_choice": 2, "cell": {"a": 4.705, "b": 7.98, "c": 8.783}, "sites": [["Ru", "8a", 0.125, 0.125, 0.125], ["Al", "16f", 0.125, 0.4541, 0.125]]}}, "values": {"formation_energy_eV_per_atom": -0.769, "energy_above_hull_meV_per_atom": 0, "cohesive_energy_eV_per_atom": 5.26, "band_gap_eV": 0.17, "gap_is_direct": false, "least_direct_gap_eV": 1.32, "density_g_per_cm3": 6.24, "volume_Å3_per_atom": 13.74, "magnetic_order": "none", "dimensions_of_bonding": 3, "is_polar": false, "nearest_neighbours_Å": {"Ru–Al": 2.57}, "neighbours": {"Ru": "10 Al (4 at 2.57, 2 at 2.63 and 4 at 2.72 Å) and 4 Ru at 3.19 Å", "Al": "5 Ru (2 at 2.57, 1 at 2.63 and 2 at 2.72 Å) and 5 Al (2 at 2.60, 2 at 2.67 and 1 at 2.73 Å)"}, "lowest_mixture_of_other_formulas": [{"formula": "Ru2Al3", "space_group": "I4/mmm", "share_of_atoms": 0.595, "formation_energy_eV_per_atom": -0.766, "structure_is_from": "the Materials Project"}, {"formula": "Ru4Al13", "space_group": "C2/m", "share_of_atoms": 0.405, "formation_energy_eV_per_atom": -0.57}], "energy_above_that_mixture_meV_per_atom": -82}, "measured": ["Measured: band gap 0.3 eV (polycrystal, 95% dense, Arrhenius fit of resistivity above 500 K).", "Measured: density 6.206 g/cm³ (X-ray)."], "notes_on_the_results": {"notes": ["With a gap as narrow as this crystal's, r²SCAN can put the wrong valley lowest, as it does in Ge.", "Another structure of this formula, one from the Materials Project in space group I4/mmm, lies 20 meV per atom above the crystal.", "The relaxed crystal is itself among the listed phases, one from the Materials Project, and the Materials Project or the COD lists a sample in its space group.", "No moments survive from a start with parallel spins.", "The band gap is indirect, from Γ to a point near k = (0.65, 0, 0). The least direct gap lies at a point near k = (0.17, 0.67, 1). Here k is in the reciprocal axes of the conventional cell."]}, "run_times": {"relaxation_and_ground_state": ["r²SCAN single point, 4 runs (6 atoms): from 4 s (189 k-points, spin-polarised, light settings) to 12 s (5×5×5 k-mesh, spin-polarised) on 4 vCPUs, summing to 27 s.", "r²SCAN relaxation (6 atoms, 240 k-points, 5 steps): 17 s on 4 vCPUs (Intel Xeon).", "r²SCAN single point with band energies, 3 runs (6 atoms, 256 k-points): from 5 s (bands at 11 k-points) to 11 s (bands at 30 k-points) on 4 vCPUs, summing to 22 s.", "Together these used 4.4 vCPU-minutes."]}}